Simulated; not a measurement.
{"material": "amorphous Ge₃₀Sb₁₆As₈Te₄₆", "family": "selector and phase-change alloys", "design": {"base": "Te", "second": "As", "second_percent": 8, "third": "Sb", "third_percent": 16, "fourth": "Ge", "fourth_percent": 30}, "nominal_atomic_percent": {"As": 8.0, "Ge": 30.0, "Sb": 16.0, "Te": 46.0}, "method": "One cell of this glass, which learned potentials quenched from the melt and DFT then relaxed. One cell's values scatter about the glass's. The melts were cooled under a load, which was chosen to bring six trial glasses near their measured densities. So fast a quench leaves more disorder than a real glass has, and the composition may really crystallise or unmix. The cells were relaxed in r²SCAN+rVV10 at one k-point, without spin, first by VASP and then more tightly by our DFT code, which moved this cell's atoms by up to 0.03 Å. The density, the neighbours, the spectrum and HSE06's levels are our DFT code's, of the cells as it left them. The moduli, the formation energy and any dielectric constant are VASP's, of the cells as VASP had left them. A cell counts as relaxed if no force is over 0.15 eV/Å. A learned potential proposes how the ions follow a strain or a field, and directions in which it slides are pinned. That can leave one cell's modulus a fifth too high. The moduli are Voigt's averages, an upper bound. Neighbours are counted within 0.4 Å of the sum of their covalent radii but not across four-membered rings, and their means are over the atoms. The mean bond length averages each kind of bond's median. The formation energy is from the elements' crystals and molecules, whose runs had their own cutoff and k-meshes, with no correction. The electrons' responses are plain r²SCAN's. The spectrum is our DFT code's, of independent electrons on a 2×2×2 mesh, with the empty bands raised by HSE06's shift. Tauc's line is fitted where α is 100,000 to 400,000 per cm. The index is at 1550 nm, from that spectrum alone. The index leaves out the defects' absorption, below the Tauc gap or under 0.25 eV in r²SCAN. A nearly gapless cell's index can be a fifth from the others'. In plain r²SCAN this cell's gap is 0.30 eV at Γ, but 0.10 eV on the spectrum's mesh, so a gap at Γ overstates its band gap.", "check_against_measurements": {"summary": "Against measurements on chalcogenide films and glasses, this method's mean error, and its root-mean-square error in a change, were: density 3% low and 4% (32 cases, and 1 with no value); Young's modulus 14% low and 20% (32 cases); index 7% high and 11% (18 cases); dielectric constant κ 4% high and 24% (8 cases, and 2 with no value); Tauc gap 22% low and 29% (27 cases). Over amorphous materials of all sorts, they were 1% high and 2% for 50 bond lengths, and 1% high and 13% for 53 coordination numbers. Between like materials the Tauc gap did no better than predicting no change. There were too few cases to judge dielectric constant κ. No formation energy or thermal conductivity was compared. The check didn't have our DFT code's relaxation, spectra and levels, so the errors with those are untested.", "properties": {"density": {"bar": "met", "least_change_taken_as_resolved": "10%"}, "Young's modulus": {"bar": "missed, with an error in a change of 20%, against a bar of 13% and 44% for predicting no change", "least_change_taken_as_resolved": "22%"}, "refractive index": {"bar": "missed, with an error in a change of 11%, against a bar of 3.5% and 22% for predicting no change", "least_change_taken_as_resolved": "13%"}, "mean bond length": {"bar": "missed, with an error in a change of 2.7% among films, against a bar of 2% and 22% for predicting no change", "least_change_taken_as_resolved": "4%"}, "mean coordination number": {"bar": "missed, with an error in a change of 13% (15% among films), against a bar of 10% and 69% for predicting no change", "least_change_taken_as_resolved": "17%"}}, "failed": {"Tauc gap, between like materials": "an error in a change of 29%, against a bar of 9% and 24% for predicting no change"}}, "atoms_in_the_cell": {"As": 8, "Ge": 30, "Sb": 16, "Te": 46}, "density_g_per_cm3": 5.691, "youngs_modulus_gpa": null, "mean_coordination": 2.88, "mean_bond_length_angstrom": 2.738, "formation_energy_ev_per_atom": 0.056, "refractive_index": 4.938, "tauc_gap_ev": 0.492, "bulk_modulus_gpa": null, "shear_modulus_gpa": null, "hse06_gap_between_levels_at_gamma_ev": 0.446, "failures": ["It gave no response to a field. As VASP had left it, its gap in r²SCAN is under 0.25 eV, which is too narrow for a finite field."], "structure_from_the_learned_potential": {"cubic_cell_side_angstrom": 14.428, "positions_angstrom": {"As": [[12.0, 2.222, 12.353], [2.223, 8.736, 8.737], [9.72, 2.953, 12.979], [7.833, 9.652, 2.928], [5.46, 9.996, 14.414], [6.639, 3.773, 10.373], [4.113, 4.04, 5.771], [7.052, 11.521, 10.643]], "Ge": [[1.118, 5.047, 0.323], [6.05, 3.489, 4.202], [3.97, 7.942, 2.935], [3.537, 2.008, 13.389], [8.887, 2.853, 10.696], [5.604, 12.413, 14.288], [8.547, 9.906, 8.131], [12.85, 2.815, 3.613], [13.262, 13.437, 5.414], [2.478, 14.27, 10.18], [1.351, 13.288, 14.063], [1.966, 4.755, 4.265], [0.404, 14.352, 7.146], [1.081, 10.528, 7.55], [6.864, 13.58, 8.717], [3.512, 7.723, 6.749], [7.137, 3.978, 1.948], [0.271, 3.786, 8.204], [5.435, 9.825, 2.388], [10.53, 10.574, 4.055], [5.378, 12.723, 11.922], [14.055, 12.355, 3.284], [8.057, 0.927, 5.661], [0.284, 7.629, 10.403], [13.603, 9.345, 6.583], [6.063, 4.59, 12.623], [7.113, 9.191, 12.042], [12.879, 13.25, 11.353], [14.189, 7.904, 4.56], [7.311, 8.633, 5.087]], "Sb": [[3.8, 1.45, 6.681], [3.047, 9.071, 13.671], [2.003, 9.383, 4.002], [7.608, 5.732, 8.738], [10.243, 5.505, 12.456], [11.68, 5.739, 0.521], [9.141, 12.647, 12.082], [2.359, 12.065, 5.82], [4.266, 10.17, 9.644], [9.852, 5.431, 3.902], [7.724, 6.598, 13.299], [12.626, 9.878, 0.608], [11.607, 9.295, 11.438], [7.75, 12.29, 3.541], [2.364, 0.97, 3.223], [10.767, 2.305, 7.095]], "Te": [[11.613, 12.283, 2.184], [2.946, 3.223, 1.607], [3.485, 4.695, 12.278], [8.778, 8.053, 10.157], [13.075, 1.529, 8.648], [0.032, 0.143, 1.818], [9.633, 3.14, 2.236], [0.053, 4.938, 10.621], [5.621, 6.662, 4.509], [9.515, 8.011, 6.28], [6.009, 9.719, 7.063], [6.012, 0.905, 3.833], [6.444, 1.76, 7.706], [8.34, 12.777, 6.567], [9.948, 9.972, 13.728], [7.881, 13.199, 0.663], [3.767, 14.033, 0.691], [10.346, 4.48, 9.192], [13.851, 10.918, 12.392], [11.601, 14.338, 13.562], [13.075, 3.303, 0.119], [7.508, 6.578, 1.652], [0.182, 12.466, 9.077], [2.954, 11.688, 11.748], [14.232, 5.62, 2.642], [8.053, 4.205, 5.778], [9.266, 0.413, 9.819], [6.456, 2.557, 14.255], [4.872, 7.846, 11.208], [4.066, 12.923, 7.92], [11.802, 8.429, 3.098], [12.66, 7.926, 8.561], [13.548, 7.373, 13.54], [11.875, 11.331, 6.341], [1.031, 1.005, 12.397], [1.14, 6.26, 6.382], [11.326, 0.605, 4.664], [2.574, 2.477, 9.037], [12.028, 4.51, 5.661], [0.718, 2.459, 5.117], [5.117, 0.739, 11.16], [4.922, 12.002, 3.722], [1.399, 10.377, 1.423], [3.652, 6.597, 0.714], [4.479, 5.539, 8.047], [10.888, 11.734, 10.003]]}}, "structure_relaxed_by_dft": {"cubic_cell_side_angstrom": 14.568, "positions_angstrom": {"As": [[12.097, 2.224, 12.551], [2.183, 8.955, 8.75], [9.835, 3.102, 12.99], [7.815, 9.589, 2.866], [5.534, 10.006, 14.509], [6.684, 3.784, 10.474], [4.023, 4.204, 5.985], [7.057, 11.649, 10.54]], "Ge": [[0.942, 4.805, 0.31], [5.936, 3.571, 4.252], [3.937, 8.017, 2.904], [3.671, 1.962, 13.482], [8.981, 2.886, 10.706], [5.704, 12.428, 14.33], [8.575, 9.906, 8.119], [13.279, 3.057, 3.554], [13.414, 13.644, 5.54], [2.502, 14.395, 10.35], [1.471, 13.341, 14.274], [2.066, 4.982, 4.176], [0.338, 0.119, 7.337], [1.197, 10.924, 7.634], [6.825, 13.821, 8.674], [3.474, 7.928, 6.731], [7.062, 3.798, 1.917], [0.336, 3.913, 8.33], [5.449, 9.921, 2.365], [10.696, 10.567, 4.227], [5.436, 12.804, 11.95], [14.337, 12.464, 3.509], [8.068, 0.957, 5.601], [0.284, 7.809, 10.444], [13.744, 9.78, 6.896], [6.223, 4.565, 12.752], [7.28, 9.407, 12.072], [12.874, 13.276, 11.68], [14.429, 8.436, 4.942], [7.265, 8.663, 5.078]], "Sb": [[3.876, 1.672, 6.925], [3.071, 9.165, 13.775], [2.103, 9.617, 4.036], [7.634, 5.758, 8.807], [10.403, 5.638, 12.453], [11.751, 5.93, 0.393], [8.971, 13.088, 11.879], [2.562, 12.221, 5.707], [4.304, 10.201, 9.712], [9.921, 5.237, 3.596], [7.851, 6.624, 13.405], [12.978, 9.758, 0.992], [11.859, 9.177, 12.074], [7.995, 12.208, 3.455], [2.416, 0.94, 3.24], [10.875, 2.295, 6.831]], "Te": [[11.9, 12.188, 2.336], [2.948, 3.123, 1.491], [3.644, 4.751, 12.491], [8.805, 8.053, 10.17], [13.09, 1.747, 8.626], [0.095, 0.046, 1.853], [9.478, 2.789, 2.278], [14.564, 5.115, 10.711], [5.539, 6.722, 4.507], [9.446, 7.982, 6.304], [6.01, 9.902, 7.008], [5.824, 0.928, 4.017], [6.615, 1.916, 7.723], [8.384, 12.966, 6.605], [10.31, 9.278, 14.465], [8.022, 13.12, 0.636], [3.937, 14.155, 0.659], [10.295, 4.519, 9.092], [13.923, 11.029, 12.891], [11.511, 14.509, 13.712], [12.962, 3.298, 0.264], [7.564, 6.407, 1.592], [0.189, 12.719, 9.265], [2.988, 11.778, 11.787], [14.37, 5.635, 2.61], [8.054, 4.389, 5.643], [9.412, 0.458, 9.74], [6.536, 2.413, 14.285], [4.995, 8.01, 11.386], [4.088, 13.066, 7.934], [12.142, 8.331, 3.609], [12.793, 8.136, 8.667], [13.901, 7.369, 13.721], [11.895, 11.584, 6.478], [1.111, 0.895, 12.58], [0.97, 6.41, 6.264], [11.573, 0.635, 4.547], [2.553, 2.557, 9.316], [12.085, 4.559, 5.546], [0.927, 2.606, 5.115], [5.253, 0.696, 11.203], [5.133, 12.194, 3.682], [1.594, 10.608, 1.433], [3.517, 6.678, 0.656], [4.275, 5.773, 8.163], [10.929, 11.606, 10.497]]}}, "structure_as_vasp_had_left_it": {"cubic_cell_side_angstrom": 14.582, "positions_angstrom": {"As": [[12.109, 2.223, 12.562], [2.193, 8.973, 8.753], [9.844, 3.099, 13.009], [7.827, 9.601, 2.871], [5.545, 10.019, 14.522], [6.692, 3.781, 10.481], [4.031, 4.215, 5.992], [7.065, 11.656, 10.556]], "Ge": [[0.941, 4.814, 0.304], [5.942, 3.578, 4.255], [3.939, 8.023, 2.898], [3.671, 1.965, 13.496], [8.991, 2.881, 10.721], [5.714, 12.445, 14.347], [8.572, 9.928, 8.139], [13.283, 3.04, 3.559], [13.415, 13.658, 5.545], [2.503, 14.401, 10.352], [1.461, 13.345, 14.279], [2.067, 4.979, 4.18], [0.329, 0.134, 7.34], [1.201, 10.942, 7.636], [6.826, 13.833, 8.691], [3.492, 7.939, 6.733], [7.066, 3.814, 1.915], [0.332, 3.925, 8.334], [5.456, 9.933, 2.37], [10.701, 10.564, 4.228], [5.444, 12.822, 11.964], [14.342, 12.473, 3.514], [8.076, 0.959, 5.601], [0.301, 7.827, 10.46], [13.755, 9.792, 6.909], [6.228, 4.567, 12.762], [7.278, 9.41, 12.095], [12.889, 13.283, 11.684], [14.442, 8.44, 4.956], [7.273, 8.672, 5.085]], "Sb": [[3.878, 1.676, 6.921], [3.08, 9.171, 13.771], [2.101, 9.627, 4.036], [7.646, 5.758, 8.807], [10.418, 5.64, 12.464], [11.759, 5.934, 0.404], [8.99, 13.086, 11.908], [2.566, 12.232, 5.692], [4.317, 10.229, 9.713], [9.929, 5.255, 3.605], [7.857, 6.633, 13.411], [12.996, 9.766, 0.987], [11.864, 9.17, 12.074], [8.013, 12.225, 3.469], [2.424, 0.931, 3.243], [10.868, 2.304, 6.845]], "Te": [[11.9, 12.195, 2.335], [2.952, 3.126, 1.494], [3.645, 4.756, 12.499], [8.812, 8.057, 10.184], [13.09, 1.753, 8.64], [0.091, 0.044, 1.855], [9.485, 2.802, 2.283], [0.012, 5.127, 10.724], [5.546, 6.727, 4.507], [9.457, 8.002, 6.319], [6.006, 9.915, 7.012], [5.825, 0.928, 4.013], [6.623, 1.913, 7.732], [8.389, 12.971, 6.606], [10.318, 9.276, 14.476], [8.032, 13.149, 0.634], [3.931, 14.164, 0.663], [10.316, 4.518, 9.11], [13.936, 11.028, 12.895], [11.521, 14.517, 13.723], [12.975, 3.296, 0.267], [7.578, 6.427, 1.594], [0.191, 12.74, 9.274], [2.99, 11.795, 11.802], [14.384, 5.637, 2.614], [8.062, 4.387, 5.658], [9.417, 0.448, 9.755], [6.545, 2.414, 14.298], [4.985, 8.021, 11.393], [4.083, 13.084, 7.938], [12.161, 8.33, 3.609], [12.811, 8.139, 8.685], [13.917, 7.372, 13.742], [11.896, 11.59, 6.485], [1.109, 0.895, 12.586], [0.979, 6.412, 6.277], [11.573, 0.641, 4.549], [2.55, 2.557, 9.318], [12.093, 4.564, 5.551], [0.925, 2.597, 5.125], [5.263, 0.7, 11.207], [5.145, 12.211, 3.69], [1.587, 10.61, 1.428], [3.524, 6.679, 0.642], [4.295, 5.784, 8.177], [10.944, 11.606, 10.498]]}}, "notes_on_the_results": {"why_null": "Values of youngs_modulus_gpa, bulk_modulus_gpa and shear_modulus_gpa that aren't known to be sound are left out."}, "run_times": ["melt and quench on a learned NEP in LAMMPS, and an anneal on PET-MAD-S 1.6, 6 runs (100 atoms): 952 to 1,288 s each on 4 vCPUs (Intel Xeon).", "r²SCAN+rVV10 relaxation in our DFT code, 6 runs (100 atoms): 70 to 184 s each on 8 vCPUs (AMD EPYC, Intel Xeon).", "r²SCAN optical spectrum and HSE06 levels in our DFT code, 6 runs (100 atoms): 113 to 352 s each on 16 vCPUs (AMD EPYC, Intel Xeon)."]}